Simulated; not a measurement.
{"formula": "Cs2RbF3", "space_group": "I4/mmm", "property": "band gap", "method": {"name": "HSE06, without phonons or spin–orbit coupling, but for the values that name the coupling", "program": "dft"}, "notes": ["Coordinates of k are in the reciprocal axes of the conventional cell."], "values": {"band_gap_eV": 7.22, "gap_type": "indirect", "valence_top_at": "zone-boundary point k = (0.5, 0.5, 0)", "conduction_bottom_at": "Γ", "least_direct_gap_eV": 7.48, "least_direct_gap_at": "Γ", "band_gap_with_spin_orbit_eV": 7.18}, "structure": {"cell": {"a": 4.175, "c": 17.682}, "sites": [["Cs", "4e", 0, 0, 0.3346], ["Rb", "2a", 0, 0, 0], ["F", "2b", 0, 0, 0.5], ["F", "4e", 0, 0, 0.1591]], "relaxed_in": "r²SCAN", "starting_structure": "a calculated one, made by putting other elements into a structure from the Materials Project or the Crystallography Open Database and relaxing it with the learned potential PET-OMat"}, "ground_state": {"method": "r²SCAN", "program": "dft", "energy_above_hull_meV_per_atom": 10, "band_gap_eV": 6.06, "magnetic_order": "none"}, "notes_on_the_results": {"notes": ["The gap with spin–orbit coupling is HSE06's, less the 0.04 eV that the coupling takes from the gap in r²SCAN on this structure."], "on_the_method": {"known_error": "In our tests on 19 halides to which it gave over 6 eV, HSE06 was 2 eV narrower than the measured gap on average."}}, "run_times": {"this_property": ["HSE06 single point with band energies (6 atoms, 75 k-points, bands at 4 k-points): 10 s on 16 vCPUs (Intel Xeon).", "r²SCAN+SOC single point with band energies (6 atoms, 64 k-points, with a search for the band edges over many further k-points): 4 s on 16 vCPUs (Intel Xeon).", "Together these used 3.7 vCPU-minutes.", "Of these, the runs added for a study of the band edges with spin–orbit coupling (methods run: r²SCAN+SOC) used 64 vCPU-seconds.", "A calculation may also rest on runs that weren't added for it."]}}